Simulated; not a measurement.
{"material": "amorphous Si₈₉Ge₁₁ oxide", "family": "silicate glasses and oxynitrides", "design": {"base": "Si", "second": "Ge", "second_percent": 11, "third": null, "third_percent": 0, "fourth": null, "fourth_percent": 0, "nitrogen": 0}, "nominal_atomic_percent": {"Ge": 3.67, "O": 66.67, "Si": 29.67}, "method": "One cell of this glass, which learned potentials quenched from the melt and DFT then relaxed. One cell's values scatter about the glass's. Springs kept the hot anions from pairing. So fast a quench leaves more disorder than a real glass has, and the composition may really crystallise or unmix. VASP then calculated the cells in r²SCAN+rVV10 at one k-point, without spin. A cell counts as relaxed if no force is over 0.15 eV/Å. A learned potential proposes how the ions follow a strain or a field, and directions in which it slides are pinned. That can leave one cell's modulus a fifth too high. The moduli are Voigt's averages, an upper bound. Neighbours are counted within 1.32 times the cation's usual distance to its three nearest anions, and their means are over the cations. The mean bond length averages each kind of bond's median. The formation energy is from the elements' crystals and molecules, whose runs had their own cutoff and k-meshes, with no correction. The electrons' responses are plain r²SCAN's. The spectrum is of independent electrons on a finer mesh, with the empty bands raised by HSE06's shift. Tauc's line is fitted where α is 30,000 to 100,000 per cm, and no gap is given where it ends well below the cells' lowest transitions. The index is at 633 nm, from ε∞ in a finite field, with that spectrum's dispersion.", "check_against_measurements": {"summary": "Against measurements on dense films and bulk glasses of oxides and oxynitrides, this method's mean error, and its root-mean-square error in a change, were: density 1% low and 5% (45 cases); Young's modulus 18% low and 21% (29 cases); index 1% high and 3% (34 cases); dielectric constant κ 3% low and 37% (76 cases); Tauc gap 13% low and 23% (31 cases, and 1 with no value). Over amorphous materials of all sorts, they were 1% high and 2% for 50 bond lengths, and 1% high and 13% for 53 coordination numbers. No formation energy or thermal conductivity was compared.", "properties": {"density": {"bar": "met", "least_change_taken_as_resolved": "12%"}, "Young's modulus": {"bar": "missed, with an error in a change of 21% (23% among films), against a bar of 11% and 64% for predicting no change", "least_change_taken_as_resolved": "26%"}, "refractive index": {"bar": "missed, with an error in a change of 4.1% among films, against a bar of 3.5% and 19% for predicting no change", "least_change_taken_as_resolved": "7%"}, "dielectric constant κ": {"bar": "missed, with an error in a change of 37% (45% among films), against a bar of 15% and 90% for predicting no change", "least_change_taken_as_resolved": "45%"}, "Tauc gap": {"bar": "missed, with an error in a change of 23%, against a bar of 9% and 39% for predicting no change", "least_change_taken_as_resolved": "26%"}, "mean bond length": {"bar": "missed, with an error in a change of 2.7% among films, against a bar of 2% and 22% for predicting no change", "least_change_taken_as_resolved": "4%"}, "mean coordination number": {"bar": "missed, with an error in a change of 13% (15% among films), against a bar of 10% and 69% for predicting no change", "least_change_taken_as_resolved": "17%"}}}, "atoms_in_the_cell": {"Ge": 4, "O": 66, "Si": 29}, "density_g_per_cm3": 2.407, "youngs_modulus_gpa": 52.657, "mean_coordination": 4.03, "mean_bond_length_angstrom": 1.64, "formation_energy_ev_per_atom": -2.8, "static_dielectric_constant": 3.948, "refractive_index": 1.482, "tauc_gap_ev": 5.281, "bulk_modulus_gpa": 39.065, "shear_modulus_gpa": 20.644, "electronic_dielectric_constant": 2.171, "hse06_gap_between_levels_at_gamma_ev": 5.45, "failures": [], "structure_from_the_learned_potential": {"cubic_cell_side_angstrom": 11.457, "positions_angstrom": {"Ge": [[6.188, 10.079, 10.841], [0.875, 5.322, 6.316], [3.437, 7.266, 2.308], [2.615, 7.121, 10.71]], "O": [[9.292, 7.16, 3.333], [1.779, 3.738, 2.99], [7.673, 10.484, 4.388], [5.365, 3.831, 9.798], [0.877, 6.68, 10.756], [8.903, 9.673, 2.24], [2.188, 6.046, 1.95], [6.027, 1.832, 8.247], [5.072, 6.657, 1.791], [1.125, 8.675, 5.413], [0.114, 3.942, 6.943], [9.804, 5.643, 11.293], [4.834, 4.758, 5.524], [7.456, 6.197, 10.161], [8.411, 0.797, 7.984], [1.058, 1.549, 10.887], [8.082, 7.874, 8.262], [2.942, 3.358, 10.788], [8.002, 2.986, 9.406], [10.528, 2.219, 8.691], [0.517, 1.579, 3.722], [8.364, 7.518, 0.913], [1.652, 2.665, 8.6], [5.618, 2.321, 4.755], [2.879, 7.902, 9.145], [5.491, 7.422, 8.602], [6.72, 4.436, 7.677], [6.976, 8.237, 3.23], [4.045, 9.376, 7.375], [4.962, 0.244, 3.181], [6.968, 8.644, 10.425], [4.521, 10.153, 10.336], [2.306, 5.049, 5.47], [11.201, 5.337, 2.831], [3.703, 5.773, 10.426], [5.843, 4.411, 3.116], [5.528, 9.305, 5.28], [6.261, 10.763, 7.434], [0.034, 0.189, 1.462], [8.789, 5.893, 6.7], [3.737, 6.829, 6.773], [6.136, 10.081, 1.144], [7.349, 0.537, 2.208], [4.853, 4.222, 0.83], [2.723, 8.789, 3.097], [10.139, 8.267, 6.709], [4.393, 0.139, 5.772], [8.919, 3.237, 6.963], [7.303, 5.209, 1.102], [0.573, 4.422, 0.621], [7.384, 4.277, 5.142], [4.882, 0.72, 0.592], [0.258, 7.948, 3.076], [7.781, 8.115, 5.676], [3.113, 1.841, 4.271], [0.808, 6.767, 7.316], [3.14, 8.036, 0.625], [2.279, 1.508, 1.799], [3.412, 1.005, 9.818], [3.799, 6.719, 4.054], [2.431, 10.963, 0.273], [11.196, 6.43, 5.156], [0.661, 10.46, 3.68], [9.728, 0.361, 3.419], [6.948, 11.393, 9.962], [11.427, 4.554, 9.513]], "Si": [[5.029, 10.282, 6.478], [1.392, 0.661, 0.742], [4.028, 7.863, 8.001], [5.889, 3.925, 4.627], [3.726, 5.93, 5.417], [10.809, 6.71, 3.513], [6.929, 7.488, 9.324], [8.364, 8.141, 2.379], [5.775, 5.202, 1.725], [5.806, 0.093, 1.81], [1.127, 4.877, 2.075], [8.679, 7.51, 6.835], [1.944, 2.171, 3.228], [6.968, 9.035, 4.644], [2.281, 2.147, 9.993], [0.108, 7.753, 6.225], [1.293, 8.988, 3.775], [8.256, 6.097, 0.13], [7.958, 4.49, 6.62], [11.381, 5.368, 10.917], [3.81, 11.431, 11.011], [4.547, 1.128, 4.493], [6.874, 0.437, 8.411], [8.977, 2.284, 8.281], [6.487, 3.297, 8.821], [11.294, 0.255, 3.086], [4.224, 4.319, 10.824], [0.195, 3.351, 8.477], [8.39, 11.016, 3.024]]}}, "structure_relaxed_by_dft": {"cubic_cell_side_angstrom": 11.424, "positions_angstrom": {"Ge": [[6.168, 10.041, 10.82], [0.873, 5.308, 6.294], [3.441, 7.27, 2.304], [2.594, 7.114, 10.694]], "O": [[9.28, 7.167, 3.337], [1.803, 3.748, 2.976], [7.615, 10.458, 4.37], [5.354, 3.839, 9.764], [0.855, 6.68, 10.738], [8.861, 9.658, 2.229], [2.191, 6.052, 1.922], [6.007, 1.828, 8.214], [5.076, 6.648, 1.793], [1.152, 8.664, 5.412], [0.096, 3.928, 6.906], [9.775, 5.604, 11.254], [4.84, 4.748, 5.515], [7.421, 6.164, 10.138], [8.386, 0.777, 7.959], [1.043, 1.535, 10.84], [8.063, 7.836, 8.24], [2.941, 3.319, 10.749], [7.984, 2.971, 9.379], [10.509, 2.198, 8.67], [0.505, 1.608, 3.71], [8.355, 7.482, 0.914], [1.661, 2.661, 8.552], [5.616, 2.303, 4.755], [2.845, 7.882, 9.124], [5.467, 7.411, 8.589], [6.721, 4.436, 7.651], [6.946, 8.197, 3.22], [4.007, 9.355, 7.367], [4.933, 0.236, 3.18], [6.969, 8.617, 10.406], [4.503, 10.087, 10.302], [2.311, 5.014, 5.463], [11.178, 5.339, 2.805], [3.665, 5.754, 10.39], [5.814, 4.375, 3.104], [5.486, 9.259, 5.269], [6.24, 10.713, 7.416], [0.011, 0.193, 1.467], [8.798, 5.876, 6.665], [3.723, 6.805, 6.764], [6.1, 10.034, 1.159], [7.31, 0.547, 2.191], [4.828, 4.214, 0.827], [2.749, 8.804, 3.098], [10.12, 8.255, 6.68], [4.368, 0.138, 5.768], [8.904, 3.215, 6.941], [7.288, 5.177, 1.111], [0.59, 4.398, 0.605], [7.385, 4.262, 5.112], [4.848, 0.701, 0.579], [0.286, 7.947, 3.074], [7.754, 8.096, 5.663], [3.103, 1.843, 4.26], [0.82, 6.748, 7.31], [3.148, 8.039, 0.626], [2.257, 1.502, 1.786], [3.39, 0.965, 9.762], [3.772, 6.705, 4.045], [2.4, 10.909, 0.269], [11.195, 6.421, 5.136], [0.664, 10.459, 3.692], [9.684, 0.369, 3.432], [6.912, 11.368, 9.944], [11.403, 4.549, 9.466]], "Si": [[4.998, 10.245, 6.467], [1.368, 0.65, 0.733], [4.0, 7.842, 7.99], [5.884, 3.904, 4.616], [3.721, 5.909, 5.407], [10.798, 6.708, 3.497], [6.909, 7.462, 9.303], [8.337, 8.122, 2.373], [5.758, 5.184, 1.724], [5.768, 0.088, 1.805], [1.141, 4.875, 2.054], [8.666, 7.492, 6.812], [1.94, 2.179, 3.214], [6.928, 9.0, 4.631], [2.272, 2.12, 9.944], [0.132, 7.745, 6.222], [1.317, 8.994, 3.775], [8.235, 6.062, 0.132], [7.96, 4.478, 6.591], [11.351, 5.347, 10.878], [3.779, 11.365, 10.965], [4.53, 1.124, 4.492], [6.847, 0.428, 8.386], [8.961, 2.26, 8.257], [6.472, 3.294, 8.791], [11.25, 0.275, 3.092], [4.202, 4.304, 10.788], [0.198, 3.337, 8.438], [8.347, 11.002, 3.017]]}}, "run_times": ["melt and quench on the learned potential PET-MAD-S 1.6 (with VASP's single points, to correct its pressure), 6 runs (99 to 102 atoms): 4,852 to 7,692 s each on 4 vCPUs (AMD EPYC).", "r²SCAN+rVV10 relaxation in VASP, 6 runs (99 to 102 atoms): 429 to 1,337 s each on 16 vCPUs (AMD EPYC, Intel Xeon).", "r²SCAN response to a field in VASP, 4 runs (99 to 102 atoms): 747 to 2,047 s each on 16 vCPUs (AMD EPYC, Intel Xeon).", "r²SCAN+rVV10 force constants in VASP, 4 runs (99 to 102 atoms): 870 to 1,333 s each on 16 vCPUs (AMD EPYC, Intel Xeon).", "r²SCAN+rVV10 elastic constants in VASP, 6 runs (99 to 102 atoms): 1,480 to 2,246 s each on 16 vCPUs (AMD EPYC, Intel Xeon).", "HSE06 levels in VASP, 4 runs (99 to 102 atoms): 151 to 197 s each on 16 vCPUs (AMD EPYC, Intel Xeon).", "r²SCAN optical spectrum in VASP, 4 runs (99 to 102 atoms): 364 to 738 s each on 16 vCPUs (AMD EPYC, Intel Xeon).", "r²SCAN response to a field in VASP (again, by damped steps, as the Born charges had missed their sum rule), 2 runs (99 to 102 atoms): 1,596 to 3,075 s each on 16 vCPUs (AMD EPYC)."]}